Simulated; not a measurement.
{"material": "amorphous Sc₀.₇Hf₀.₃O₁.₆₅ on monolayer WS₂", "family": "amorphous insulators on monolayer channels", "design": {"channel": "WS2", "host": "Sc", "guest": "Hf", "share": 0.3, "nitrogen": 0}, "what": "one cell of amorphous Sc₀.₇Hf₀.₃O₁.₆₅", "formula": "Hf12Sc28O66", "method": "Quenched from the melt with the learned potential PET-MAD, which also gave the vibrations, and relaxed with its cell in r²SCAN (our DFT code). The gap with vibrations is from one snapshot, so its difference from the gap at rest is noisy. A gap is at Γ. It passes over one filled level for every 20 anions, and up to as many empty ones that are spread over fewer than ten atoms. Our DFT code is version 0.2.0, and VASP is version 6.6.1, in our patched build r10. PET-MAD gives forces in two ways, as the gradient of its energy and by a quicker direct prediction, which needn't agree with it. This cell was quenched with the gradient, and the glasses in the method's own check against measurements with the direct forces. The optical permittivity is from r²SCAN in VASP.", "check_against_measurements": {"summary": "This method failed its check, against 20 barriers for holes by photoemission on MoS₂ and WS₂ of one or more layers. A change of insulator was 1.31 eV off (root mean square), where 0.5 was allowed and predicting no change gives 1.28. The values were 1.0 eV off, and the worst, one each of TiO₂ and ZnO, 2.5 eV. Three changes of channel on silica were 0.95 eV off, against 0.57. Six conduction edges by internal photoemission were from 0.4 eV too low to 1.4 eV too high. These figures are from before hydrogen was tethered to the anions in the melt. The channel's gap, which the barrier for electrons subtracts, is unchecked, as are the density, the permittivity and the bonds.", "properties": {}}, "caveats": ["By our own rule, a cell is partly crystallised if its cations' strongest Bragg peak is over half a perfect crystal's. Glassy ones have 0.15 to 0.4 of it, and some lie between.", "The hybrid's gaps of these glasses can miss those of real films by about 2 eV either way. Silica's is 9.9 eV against a measured 8.9 (Afanas'ev and Stesmans, 2000)."], "quench_ps": 14.4, "partly_crystallised": false, "density_g_cm3": 5.848, "optical_permittivity_zz": 4.404, "gap_ev": {"r2scan": 4.289, "hse06": 5.478, "dielectric_dependent_pbe0": 6.018, "dielectric_dependent_pbe0_with_vibrations": 5.453}, "cations": {"Hf": {"anions_around": 6.75, "median_bond_angstrom": 2.14}, "Sc": {"anions_around": 6.214, "median_bond_angstrom": 2.117}}, "largest_force_left_ev_angstrom": 0.04, "structure_from_learned_potential": {"lattice_angstrom": [[10.958, 0.0, 0.0], [0.0, 10.958, 0.0], [0.0, 0.0, 10.958]], "sites_fractional": [["Sc", 0.509, 0.779, 0.4611], ["Sc", 0.8403, 0.4491, 0.6184], ["Hf", 0.5841, 0.0523, 0.0209], ["Sc", 0.0637, 0.1672, 0.8711], ["O", 0.2263, 0.5477, 0.658], ["Sc", 0.3431, 0.2165, 0.0228], ["Sc", 0.6466, 0.8771, 0.7369], ["Sc", 0.1197, 0.468, 0.8109], ["O", 0.7362, 0.9886, 0.1279], ["O", 0.1613, 0.0374, 0.7546], ["O", 0.1206, 0.8981, 0.324], ["Sc", 0.6392, 0.3196, 0.1493], ["O", 0.7911, 0.6329, 0.9515], ["Sc", 0.3268, 0.6849, 0.7478], ["O", 0.0106, 0.2013, 0.5211], ["O", 0.9665, 0.0153, 0.8691], ["O", 0.3327, 0.6544, 0.1295], ["O", 0.9423, 0.7581, 0.6324], ["O", 0.6204, 0.6881, 0.3304], ["Sc", 0.9331, 0.6341, 0.0603], ["O", 0.2683, 0.3577, 0.118], ["Hf", 0.6315, 0.5515, 0.9502], ["O", 0.077, 0.385, 0.2653], ["O", 0.6365, 0.4537, 0.2718], ["O", 0.2339, 0.3439, 0.4792], ["Sc", 0.5345, 0.0907, 0.6009], ["Sc", 0.8211, 0.8467, 0.516], ["Sc", 0.9533, 0.836, 0.2544], ["O", 0.0221, 0.7658, 0.9102], ["Hf", 0.4637, 0.3165, 0.7594], ["Hf", 0.4578, 0.0331, 0.3027], ["O", 0.5818, 0.1471, 0.2044], ["O", 0.3801, 0.4323, 0.3174], ["O", 0.6209, 0.9362, 0.3547], ["O", 0.5037, 0.6483, 0.8503], ["O", 0.6918, 0.5003, 0.5196], ["Hf", 0.2549, 0.758, 0.2845], ["O", 0.161, 0.64, 0.4138], ["O", 0.8813, 0.5256, 0.1983], ["Sc", 0.5881, 0.5694, 0.6515], ["Hf", 0.1517, 0.0313, 0.1598], ["O", 0.9922, 0.9643, 0.1089], ["O", 0.08, 0.6934, 0.1782], ["O", 0.4808, 0.1379, 0.4408], ["Hf", 0.4968, 0.5672, 0.2374], ["Hf", 0.0657, 0.0344, 0.4446], ["O", 0.2467, 0.8763, 0.1259], ["Sc", 0.6597, 0.8238, 0.199], ["O", 0.8786, 0.9644, 0.3673], ["O", 0.454, 0.4294, 0.6208], ["Sc", 0.878, 0.6707, 0.7931], ["O", 0.9892, 0.5369, 0.7029], ["O", 0.3406, 0.3522, 0.8917], ["O", 0.0819, 0.1486, 0.2937], ["O", 0.177, 0.788, 0.6814], ["Sc", 0.0916, 0.6538, 0.5879], ["Sc", 0.3358, 0.5081, 0.4984], ["O", 0.8294, 0.2886, 0.7075], ["O", 0.4734, 0.9332, 0.6762], ["O", 0.7122, 0.0007, 0.613], ["O", 0.7848, 0.1981, 0.4404], ["O", 0.2368, 0.5956, 0.8979], ["O", 0.1241, 0.2964, 0.7569], ["Sc", 0.1851, 0.747, 0.0007], ["O", 0.594, 0.8895, 0.9189], ["Sc", 0.0257, 0.5543, 0.3139], ["Hf", 0.2459, 0.3062, 0.2955], ["O", 0.019, 0.489, 0.9765], ["O", 0.8167, 0.8472, 0.8139], ["O", 0.5061, 0.4637, 0.0719], ["O", 0.9191, 0.4597, 0.4421], ["O", 0.314, 0.8243, 0.8842], ["Sc", 0.2029, 0.2142, 0.6071], ["O", 0.3176, 0.1378, 0.2162], ["Hf", 0.7345, 0.2634, 0.8687], ["Hf", 0.8489, 0.9338, 0.9828], ["O", 0.2227, 0.0649, 0.5072], ["Sc", 0.9206, 0.3635, 0.0818], ["O", 0.3719, 0.8809, 0.3661], ["Sc", 0.3296, 0.4912, 0.0194], ["O", 0.6061, 0.417, 0.8222], ["O", 0.6621, 0.7621, 0.5863], ["O", 0.7511, 0.5663, 0.7327], ["Sc", 0.7594, 0.5577, 0.3627], ["O", 0.3711, 0.1689, 0.6909], ["O", 0.8338, 0.7864, 0.1228], ["Sc", 0.9409, 0.2857, 0.3665], ["O", 0.7377, 0.0814, 0.9155], ["O", 0.3929, 0.6547, 0.3674], ["O", 0.5034, 0.9173, 0.1383], ["O", 0.9154, 0.2518, 0.9398], ["Sc", 0.4619, 0.7949, 0.9987], ["O", 0.5634, 0.2354, 0.9879], ["O", 0.8249, 0.2527, 0.2106], ["Hf", 0.0335, 0.8963, 0.7441], ["O", 0.8854, 0.7123, 0.3823], ["O", 0.4349, 0.6681, 0.5943], ["Sc", 0.745, 0.0878, 0.296], ["O", 0.5809, 0.6819, 0.0946], ["O", 0.1721, 0.1413, 0.0147], ["O", 0.9585, 0.9811, 0.5945], ["Sc", 0.337, 0.9957, 0.7874], ["O", 0.4078, 0.0615, 0.9427], ["O", 0.7445, 0.3951, 0.0136], ["Sc", 0.8402, 0.1393, 0.5985], ["O", 0.6059, 0.2001, 0.7313]]}, "structure_after_r2scan": {"lattice_angstrom": [[10.93, 0.32, -0.012], [0.32, 10.953, 0.246], [-0.012, 0.246, 10.586]], "sites_fractional": [["Sc", 0.5079, 0.8051, 0.4877], ["Sc", 0.9214, 0.397, 0.6238], ["Hf", 0.5649, 0.0572, 0.0012], ["Sc", 0.0173, 0.1896, 0.8579], ["O", 0.2191, 0.5747, 0.6653], ["Sc", 0.2923, 0.2355, 0.0223], ["Sc", 0.6221, 0.8573, 0.7392], ["Sc", 0.132, 0.4779, 0.8224], ["O", 0.7317, 0.9815, 0.1061], ["O", 0.1756, 0.0405, 0.6716], ["O", 0.1236, 0.8756, 0.3194], ["Sc", 0.6371, 0.3247, 0.1718], ["O", 0.8174, 0.5862, 0.9423], ["Sc", 0.3206, 0.6871, 0.766], ["O", 0.9974, 0.2205, 0.5513], ["O", 0.9571, 0.024, 0.8124], ["O", 0.3628, 0.6554, 0.1577], ["O", 0.9403, 0.7759, 0.6506], ["O", 0.6466, 0.6911, 0.3408], ["Sc", 0.9559, 0.6153, 0.0482], ["O", 0.2939, 0.3698, 0.1523], ["Hf", 0.6372, 0.5553, 0.9572], ["O", 0.0581, 0.3259, 0.2424], ["O", 0.6682, 0.4526, 0.3003], ["O", 0.2202, 0.3758, 0.4686], ["Sc", 0.584, 0.1026, 0.5523], ["Sc", 0.8184, 0.8546, 0.5133], ["Sc", 0.9665, 0.8039, 0.2553], ["O", 0.0016, 0.7775, 0.8914], ["Hf", 0.4631, 0.3141, 0.7686], ["Hf", 0.4494, 0.0312, 0.2913], ["O", 0.5756, 0.1452, 0.1841], ["O", 0.4204, 0.4374, 0.3515], ["O", 0.5989, 0.9648, 0.3908], ["O", 0.4447, 0.6359, 0.9125], ["O", 0.759, 0.5029, 0.5738], ["Hf", 0.2664, 0.7484, 0.2925], ["O", 0.179, 0.6172, 0.4009], ["O", 0.905, 0.522, 0.2035], ["Sc", 0.6002, 0.5603, 0.6555], ["Hf", 0.1418, 0.0307, 0.1625], ["O", 0.0206, 0.9315, 0.0783], ["O", 0.0985, 0.6807, 0.1657], ["O", 0.4634, 0.1797, 0.4021], ["Hf", 0.5238, 0.5727, 0.2634], ["Hf", 0.1378, 0.9895, 0.4689], ["O", 0.2643, 0.8762, 0.1177], ["Sc", 0.6877, 0.8173, 0.1984], ["O", 0.8245, 0.9057, 0.325], ["O", 0.4525, 0.4484, 0.6341], ["Sc", 0.8439, 0.6771, 0.7797], ["O", 0.9825, 0.5451, 0.7069], ["O", 0.3184, 0.3822, 0.891], ["O", 0.0375, 0.0844, 0.31], ["O", 0.164, 0.8168, 0.5795], ["Sc", 0.0665, 0.6609, 0.5598], ["Sc", 0.3297, 0.5207, 0.5033], ["O", 0.8539, 0.2642, 0.7387], ["O", 0.4804, 0.961, 0.6309], ["O", 0.727, 0.9815, 0.6297], ["O", 0.7666, 0.1528, 0.4572], ["O", 0.2082, 0.6178, 0.9263], ["O", 0.1001, 0.3168, 0.7474], ["Sc", 0.1535, 0.7836, 0.001], ["O", 0.5098, 0.9055, 0.8902], ["Sc", 0.0651, 0.4944, 0.3036], ["Hf", 0.316, 0.2884, 0.3321], ["O", 0.031, 0.4476, 0.9819], ["O", 0.7732, 0.8393, 0.8493], ["O", 0.5207, 0.4682, 0.0978], ["O", 0.9494, 0.4356, 0.4368], ["O", 0.2401, 0.8526, 0.8331], ["Sc", 0.1884, 0.2296, 0.6003], ["O", 0.3031, 0.1294, 0.1988], ["Hf", 0.7254, 0.2624, 0.8758], ["Hf", 0.8563, 0.9356, 0.9672], ["O", 0.2316, 0.1389, 0.4404], ["Sc", 0.9215, 0.3479, 0.0994], ["O", 0.3518, 0.8975, 0.3772], ["Sc", 0.3424, 0.5122, 0.0304], ["O", 0.6171, 0.4309, 0.8134], ["O", 0.6761, 0.7608, 0.5764], ["O", 0.6549, 0.6624, 0.793], ["Sc", 0.7947, 0.5526, 0.3878], ["O", 0.3546, 0.1968, 0.6893], ["O", 0.8506, 0.772, 0.1111], ["Sc", 0.9464, 0.242, 0.3685], ["O", 0.716, 0.0749, 0.8927], ["O", 0.4148, 0.667, 0.398], ["O", 0.5113, 0.9186, 0.1466], ["O", 0.8876, 0.2123, 0.979], ["Sc", 0.4451, 0.7912, 0.0298], ["O", 0.5505, 0.2441, 0.953], ["O", 0.8121, 0.2395, 0.2268], ["Hf", 0.0642, 0.89, 0.7289], ["O", 0.9275, 0.6922, 0.4129], ["O", 0.4533, 0.7033, 0.64], ["Sc", 0.7404, 0.0747, 0.2846], ["O", 0.6008, 0.6905, 0.0951], ["O", 0.1338, 0.1532, 0.0107], ["O", 0.9724, 0.9784, 0.5533], ["Sc", 0.3519, 0.0155, 0.7659], ["O", 0.3819, 0.0981, 0.933], ["O", 0.7366, 0.3866, 0.026], ["Sc", 0.8542, 0.1116, 0.6242], ["O", 0.6082, 0.2131, 0.6993]]}, "run_times": ["r²SCAN and HSE06 on the channel in our DFT code, 2 runs (3 to 12 atoms): 22 to 28 s each on 16 vCPUs (AMD EPYC, Intel Xeon).", "melt and quench of the film with PET-MAD, 16 runs (126 atoms): 1,085 to 2,797 s each on 4 vCPUs (AMD EPYC, Intel Xeon).", "relaxation of the sheet on the film with PET-MAD and D3, 16 runs (162 atoms): 327 to 798 s each on 4 vCPUs (AMD EPYC, Intel Xeon).", "r²SCAN+rVV10 relaxation of the stack in our DFT code, 16 runs (162 atoms): 75 to 151 s each on 16 vCPUs (AMD EPYC, Intel Xeon).", "melt, quench and vibrations of the glass with PET-MAD, on its energy's gradient, 6 runs (106 atoms): 1,701 to 3,241 s each on 4 vCPUs (AMD EPYC, Intel Xeon).", "r²SCAN relaxation of the glass in our DFT code, 6 runs (106 atoms): 97 to 909 s each on 16 vCPUs (AMD EPYC, Intel Xeon).", "levels of the glass in our DFT code, once with HSE06 and twice with dielectric-dependent PBE0, 6 runs (106 atoms): 314 to 906 s each on 16 vCPUs (AMD EPYC, Intel Xeon)."]}